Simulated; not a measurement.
{"formula": "ThNF", "space_group": "R-3m", "property": "point defect", "of": {"defect": "Gd on Th's site"}, "method": {"name": "r²SCAN supercell at one k-point, searched from several starting structures in PBEsol, relaxed in VASP, given its energies by single points in our DFT code, corrected for its size, and set against HSE06's band edges, with the 4f electrons of Gd held in the core, as many as Gd³⁺ has, but only in VASP", "program": "VASP 6.6.1 for the supercells' structures, with our DFT code for their energies, our DFT code for the band edges and the permittivity, and pydefect 0.10.1 for the correction", "known_error": "This sort of defect wasn't checked systematically, but donors' levels deeper than 0.1 eV were 0.4 eV from measured ones on average, and anion vacancies' 0.6 eV; any level at which the 4f shell of Gd gains or loses an electron is missing, and so is any charge that needs one; formation energies were 0.5 eV off for Schottky and Frenkel pairs, nearly all in halides, and a like calculation of neutral oxygen vacancies was 0.8 eV off. All those tests but the oxygen vacancies' had VASP's energies for the supercells, and not our DFT code's. The cells weren't relaxed again in our DFT code, which would usually change the energies only slightly."}, "notes": ["Charges from +1 to −1 were calculated, in a supercell of 66 atoms whose images lie 10.6 Å apart. There, at one mean-value k-point, away from Γ, VASP relaxed eight defect structures with PBEsol, and then, with r²SCAN, the best at each charge that the defect held. A relaxation stops, often at its first step in the second functional, once it is predicted to gain under 4 meV more in the first or 8 meV in the second, and that gain is counted. One that runs out of steps may have up to 50 meV left. The size correction (after Kumagai and Oba) uses a static permittivity of 16 to 20 by axis.", "The remaining notes are on the crystal's structure and ground state.", "The gap in r²SCAN is typically 20 to 30% too narrow, by our tests."], "caution": "Some of these results are doubtful; see the notes after them.", "structure": {"cell": {"a": 4.008, "c": 20.323}, "sites": [["Th", "6c", 0, 0, 0.2387], ["N", "6c", 0, 0, 0.1223], ["F", "6c", 0, 0, 0.3681]], "relaxed_in": "r²SCAN", "starting_structure": "a calculated one from the Materials Project"}, "values": {"host_band_gap_eV": 3.29, "stable_charges": [0, -1], "transition_levels": [{"charges": "0/-1", "above_valence_band_eV": 0.04, "below_conduction_band_eV": 3.24, "kind": "shallow acceptor"}], "formation_energy_with_fermi_level_at_valence_band_top_eV": {"0": 1.83, "-1": 1.88}, "formation_energy_with_fermi_level_in_mid_gap_eV": 0.23, "growth_for_these_energies": {"favours_the_defect": "most", "chemical_potentials_from_elements_at_0_K_eV": {"Gd": -2.53, "Th": -3.32}, "in_equilibrium_with": ["N₂ gas at 1000 K and 1 bar", "solid GdN from the Materials Project", "solid Gd₂NF₃ (structure by analogy)"]}}, "ground_state": {"method": "r²SCAN", "program": "our DFT code", "energy_above_hull_meV_per_atom": 0, "magnetic_order": "none"}, "notes_on_the_results": {"notes": ["Aligned by the mean electrostatic potential, HSE06's valence-band top lies 0.43 eV below r²SCAN's, and its conduction-band bottom 0.27 eV above r²SCAN's, whose gap is 2.59 eV with the supercell's settings. These values leave out spin–orbit coupling, which narrows the ground state's gap by 0.02 eV. Unless it is said below, a deep level stays put while those edges move, so its depth changes by that edge's shift.", "The formation energies and levels are from single points in our DFT code with r²SCAN, at the same k-point, on the structures that VASP relaxed: the perfect cell's and the defect's at a charge of −1. The elements' energies are our DFT code's too, as the chemical potentials are. The structures, the spins, the orbitals that decide which states count and the band masses are VASP's. So are r²SCAN's own gap and band edges above. In our DFT code, Gd's seven 4f electrons are in the valence, with their spins parallel to any others.", "The level (0/−1) is shallow: no deeper state of its hole was found by a search that began in PBEsol, and a hydrogen-like model with a calculated band mass of 1.1 free-electron masses binds it by roughly 0.043 eV.", "At a charge of −1, it has 4 N at 2.35 to 2.40 Å and 4 F at 2.64 to 2.70 Å, where Th had 4 N at 2.38 Å and 4 F at 2.62 Å.", "In VASP the 4f electrons of Gd are held in the core, so any band edge, level or trapping that they would bring is left out. Much of the conduction-band bottom lies on Th, whose 5f levels r²SCAN misplaces, so the defect's levels are less sure than usual.", "F₂ and N₂ are taken as no richer than at 1000 K and 1 bar, and all else is at 0 K. With the Fermi level less than 1.41 eV below the conduction-band bottom its energy is below zero, so it would form until it had pushed the Fermi level back.", "Only the nearest neighbours are listed, so longer bonds may be left out. HSE06 often makes so wide a gap too narrow, by a few tenths of an eV or, in the widest, by over 2 eV, so levels may lie further from one edge or both than is given, and one just inside the true gap may be missed. The edges' error also passes into the formation energies of charged states, and of those with a shallow or localised carrier."]}, "run_times": {"this_property": ["Our DFT code, r²SCAN single point (6 atoms, 108 k-points): 3 s on 4 vCPUs (AMD EPYC).", "Our DFT code, HSE06 single point with band energies (6 atoms, 108 k-points, bands at 1 k-point): 15 s on 16 vCPUs (Intel Xeon).", "Our DFT code, r²SCAN single point with band energies (6 atoms, 196 k-points, bands at 4 k-points): 8 s on 4 vCPUs (Intel Xeon).", "Our DFT code, r²SCAN DFPT Γ-point phonons, permittivity and Born charges with their ground state (6 atoms, 196 k-points, further k-points of its own for the field's response): 20 s on 16 vCPUs (Intel Xeon).", "pydefect, finite-size charge corrections, 8 runs: 2 to 3 s each on 4 vCPUs (AMD EPYC), summing to 18 s.", "Our DFT code, r²SCAN single point, 2 runs (66 atoms, 1 k-point): 26 s and 69 s (spin-polarised, charged cell) on 4 vCPUs (Intel Xeon).", "Its runs, timed or not, include those on the perfect crystal, and any on an element, but not those behind its hull of competing phases."]}}